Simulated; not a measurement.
{"material": "amorphous Zr₇₆Y₂₄ oxide", "nominal_atomic_percent": {"O": 65.28, "Y": 8.33, "Zr": 26.39}, "how_its_cells_were_made": "The learned potential PET-MAD-S 1.6 cooled 6 melts of about 98 atoms (starting temperature 3800 to 4300 K) at 84 to 840 K/ps, with its pressure corrected to DFT's, to 45% of their starting temperature, and then to 300 K in a few ps. VASP, in r²SCAN+rVV10 without spin, then relaxed each glass's atoms and volume at 0 K. Springs kept the hot anions from pairing. So fast a quench leaves more disorder than a real glass has, and the composition may really crystallise or unmix.", "cell": "Number 4 of 6. One cell's values scatter about the glass's.", "atoms_in_the_cell": {"O": 64, "Y": 8, "Zr": 26}, "structure": {"method": "A learned potential's quench, last relaxed in r²SCAN+rVV10 by our DFT code.", "cubic_cell_side_angstrom": 10.921, "positions_angstrom": {"O": [[4.66, 8.63, 1.65], [10.31, 2.5, 2.85], [7.09, 3.53, 6.41], [4.1, 9.26, 7.51], [5.24, 5.19, 6.27], [6.75, 6.53, 4.68], [10.31, 10.21, 0.35], [0.5, 1.24, 4.77], [7.89, 8.63, 3.52], [8.13, 0.54, 5.72], [5.1, 5.22, 3.17], [1.37, 6.87, 10.62], [1.7, 10.23, 10.06], [1.92, 4.71, 1.14], [2.9, 6.41, 5.95], [7.25, 5.52, 1.55], [5.23, 8.73, 4.22], [6.53, 9.22, 6.56], [3.3, 3.85, 7.97], [2.66, 4.65, 3.96], [1.26, 8.29, 8.21], [7.82, 0.06, 0.56], [9.51, 7.3, 9.53], [4.82, 3.11, 4.86], [8.69, 4.85, 4.68], [4.37, 5.07, 0.31], [7.48, 8.29, 1.01], [10.54, 6.56, 5.81], [0.27, 4.95, 3.31], [0.9, 10.53, 6.78], [9.95, 5.01, 0.5], [7.86, 2.94, 0.57], [9.85, 9.65, 8.63], [2.2, 10.43, 2.36], [9.65, 2.62, 5.91], [5.47, 1.34, 7.17], [0.54, 4.08, 8.93], [9.34, 6.56, 2.76], [10.25, 7.89, 1.0], [2.42, 2.4, 2.45], [6.01, 6.88, 7.97], [5.26, 0.32, 1.7], [6.76, 9.2, 9.31], [5.79, 3.49, 9.2], [10.25, 10.38, 3.32], [8.3, 6.06, 6.96], [5.34, 2.97, 1.53], [7.93, 0.24, 3.06], [8.98, 8.65, 6.0], [2.84, 2.47, 10.41], [8.7, 3.85, 8.24], [4.6, 0.16, 9.59], [2.85, 1.11, 7.68], [10.54, 1.84, 10.78], [3.13, 10.65, 4.8], [1.02, 8.52, 5.04], [7.51, 0.72, 8.73], [2.52, 2.47, 5.49], [5.54, 0.4, 4.29], [7.39, 5.61, 9.88], [9.91, 1.62, 8.34], [7.54, 2.83, 3.46], [0.84, 4.24, 5.91], [1.73, 7.21, 2.9]], "Y": [[6.03, 7.2, 2.64], [5.84, 9.74, 0.22], [9.07, 4.3, 2.51], [7.98, 7.98, 8.03], [2.38, 4.93, 9.95], [0.84, 1.99, 6.96], [4.92, 7.5, 6.19], [1.55, 1.02, 0.68]], "Zr": [[1.18, 3.13, 3.85], [0.63, 6.27, 1.59], [8.07, 1.96, 7.22], [4.2, 10.1, 2.99], [9.39, 1.3, 4.17], [4.21, 1.31, 5.57], [3.39, 4.38, 5.99], [8.94, 9.66, 1.84], [10.87, 8.75, 6.76], [9.91, 3.53, 9.91], [8.59, 6.68, 0.36], [7.01, 9.97, 4.76], [1.23, 10.31, 4.15], [3.68, 4.13, 2.1], [9.73, 4.65, 6.44], [6.43, 4.4, 4.62], [5.81, 10.41, 8.07], [8.73, 7.0, 4.65], [6.71, 5.01, 7.91], [6.87, 1.64, 1.87], [6.26, 4.31, 0.16], [1.35, 6.34, 4.64], [0.21, 8.53, 10.12], [2.43, 10.07, 8.21], [4.14, 2.18, 8.97], [9.27, 0.32, 9.8]]}}, "density": {"method": "The volume that VASP's r²SCAN+rVV10 gave after the learned potential's quench.", "known_error": "It was 4% from the measured density (root mean square) in 45 oxide glasses and dense films.", "g_per_cm3": 5.24}, "thermal_conductivity": {"method": "Calculated by the harmonic theory of Allen and Feldman, in r²SCAN+rVV10 without spin, by our plane-wave PAW DFT code. That relaxed the cell's atoms again at its volume, to 0.003 eV/Å, and found its force constants by perturbation theory, at 500 eV and Γ. They were interpolated to 4×4×4 wavevectors, with the long-ranged forces of the Born charges. A mode's diffusivity sums its couplings to the others by the heat flux, and we gave that sum's delta function a Gaussian's standard deviation of 1.2 meV, which is four spacings of the lower half of the modes. The modes have Bose–Einstein statistics, and the structure is frozen at every temperature. Anharmonicity, the long free paths of sound waves, any electrons' heat and a film's interfaces are left out.", "known_error": "It usually reads low, and it failed its check on films. For about 55 bulk oxide glasses at room temperature, it gave a median 0.8 of the measured value, and 0.65 to 1.1 for eight in ten. About a quarter of those were measured as diffusivities, which we multiplied by our own heat capacities. For 19 oxide and nitride films the median was 0.8 too, but that range was 0.5 to 1.6, and it predicted the changes between one laboratory's films no better than assuming none. In–Zn and In–Ga–Zn oxides read 0.45 to 0.75, and no oxide of Hf or Zr could be checked. Other temperatures are nearly unchecked, and the cold values can be much lower still, as Si₃N₄'s was at 100 K.", "at_300_k_w_per_m_k": 0.918, "along_x_y_and_z_at_300_k_w_per_m_k": [0.912, 0.955, 0.887], "by_temperature_w_per_m_k": {"100 K": 0.447, "150 K": 0.632, "200 K": 0.764, "250 K": 0.855, "300 K": 0.918, "400 K": 0.995, "500 K": 1.04, "600 K": 1.06}}, "dielectric_response": {"method": "Perturbation theory in r²SCAN+rVV10 by our DFT code, on a shifted 2×2×2 mesh, with the ions' part from the harmonic modes at Γ. One soft mode can dominate that part in a cell.", "known_error": "These weren't themselves checked against measurements. In 356 oxide cells both constants were a median 2% above those of a method in VASP, whose static constant erred by about 25% against measured oxides. That one was 1.6 to 1.8 times too high for five of nine films with much La or Zr, and only 0.4 to 0.6 of the four highest measured constants, those of Nb₂O₅, SrTa₂O₆, LaLuO₃ and a bismuth borate.", "electronic_dielectric_constant": 4.33, "static_dielectric_constant": 18.7, "mean_born_charges_e": {"O": -2.48, "Y": 3.92, "Zr": 4.91}}, "notes_on_the_results": {"remarks": ["4 of the 6 melts showed Bragg peaks at first, and ended amorphous only when cooled again, faster."]}, "run_times": ["r²SCAN+rVV10 relaxation, perturbation theory with a field and Allen–Feldman sums in our DFT code (98 atoms): 547 s on 16 vCPUs (AMD EPYC)."]}